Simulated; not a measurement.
{"formula": "Sr5Ru2N7", "space_group": "P-1", "property": "Mössbauer parameters", "of": {"nucleus": "99Ru"}, "method": {"name": "r²SCAN", "program": "dft", "known_error": "In our tests its isomer shifts missed 11 measured ones by 0.06 mm/s on average, of a range of 1.9."}, "notes": ["The parameters are for atoms at rest. Velocities are for the γ ray of 89.4 keV. The coupling is eQVzz, for the excited level's tabulated quadrupole moment Q of +231 mb (Stone, IAEA, INDC(NDS)-0833, 2021). A site's number counts its element's sites in the structure's order.", "The hyperfine field rests on the calculated magnetic order, leaves out its orbital and dipolar parts, which can be as large, and isn't given as a value. In our tests on two oxides, with parallel spins, it was 0.9 and 2.9 times the measured one.", "The isomer shift is against Ru metal, from the density at the nucleus by a straight line that is fitted to the measured shifts of 11 sites. Four of those are complex ions, which we calculated in salts of our own choice. We haven't compared this nucleus's calculated couplings with measured ones.", "The gradients are those of the magnetic state, whose order, uneven filling of the orbitals or slight distortion can give a site a gradient or an asymmetry that the structure's symmetry forbids.", "The gradient at Ru depends on how its open d shell is filled, which spin–orbit coupling, left out here, can change. In our tests on four salts of Fe with nearly degenerate d orbitals, the splittings were mostly 1.6 to 3 times too large.", "Where the asymmetry is near 1, the signs and Vzz's axis say little.", "The remaining notes are on the crystal's structure and ground state.", "r²SCAN can choose the wrong magnetic order, or give one to a crystal that really has none."], "caution": "Some of these results are doubtful; see the notes after them.", "values": {"sites": {"Ru1": {"isomer_shift_mm_per_s": 0.39, "quadrupole_coupling_mm_per_s": 0.78, "Vzz_1e21_V_per_m2": 10.1, "asymmetry": 0.24, "Vzz_axis": "at 28° to its shortest bond (to N)", "contact_hyperfine_field_T": null}, "Ru2": {"isomer_shift_mm_per_s": 0.49, "quadrupole_coupling_mm_per_s": 0.14, "Vzz_1e21_V_per_m2": 1.82, "asymmetry": 0.99, "contact_hyperfine_field_T": null}}, "mean_isomer_shift_mm_per_s": 0.44}, "structure": {"cell": {"a": 6.425, "b": 9.229, "c": 9.117, "alpha": 114.58, "beta": 98.93, "gamma": 90.34}, "sites": [["Sr", "2i", 0.1004, 0.2094, 0.0905], ["Sr", "2i", 0.202, 0.4144, 0.8509], ["Sr", "2i", 0.2293, 0.0044, 0.4204], ["Sr", "2i", 0.3595, 0.5901, 0.3339], ["Sr", "2i", 0.3893, 0.8501, 0.7667], ["Ru", "2i", 0.0834, 0.3446, 0.4747], ["Ru", "2i", 0.3838, 0.778, 0.0855], ["N", "2i", 0.0468, 0.5474, 0.6546], ["N", "2i", 0.084, 0.8141, 0.5244], ["N", "2i", 0.1442, 0.6725, 0.0994], ["N", "2i", 0.2673, 0.9481, 0.0485], ["N", "2i", 0.3407, 0.2898, 0.4137], ["N", "2i", 0.4471, 0.1514, 0.7121], ["N", "2i", 0.4712, 0.3486, 0.0774]], "relaxed_in": "r²SCAN", "starting_structure": "a guess, made by putting other elements into another crystal's structure, and relaxing or resizing it with learned potentials"}, "ground_state": {"method": "r²SCAN", "program": "dft", "energy_above_hull_meV_per_atom": 0, "magnetic_order": "antiferromagnetic"}, "notes_on_the_results": {"notes": ["At Ru1 the calculation gives a contact hyperfine field of size 6.9 T.", "At Ru2 the asymmetry is so near 1 that the quadrupole coupling and Vzz have no sign.", "At Ru2 the calculation gives a contact hyperfine field of size 22.1 T.", "By Löwdin's projections, Ru1's d orbitals hold 6.57 electrons, and dxy + dx²−y² − (dxz + dyz)/2 − dz² is +0.28, with z along the axis of Vzz; Ru2's d orbitals hold 6.41 electrons, and dxy + dx²−y² − (dxz + dyz)/2 − dz² is −0.03, with z along the axis of Vzz. These counts move charge from anions to cations, so they compare only between sites with like neighbours, and to about 0.03 electron. A positive imbalance makes Vzz more positive, but uneven p orbitals, which aren't counted, often outweigh it.", "The remaining notes are on the crystal's structure and ground state.", "Without a U, the gap in r²SCAN of a compound with moments on an open d shell can be several times too narrow.", "The ground state leaves out spin–orbit coupling, which is strong on Ru, and can change or remove the moments, and with them the order and any gap."]}, "run_times": {"this_property": ["r²SCAN single point with electric field gradients (56 atoms, 40 k-points, spin-polarised): 3.1 min on 16 vCPUs (AMD EPYC).", "r²SCAN single point (56 atoms, 40 k-points, spin-polarised): 4.5 min on 16 vCPUs (AMD EPYC).", "Together these used 2.0 vCPU-hours."]}}